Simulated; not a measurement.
{"series": "on bare Ta(110): SiH₄ loses one H after another, the first as it arrives from the gas", "what_changes": "the number of ligands already lost", "about": "These values are gathered from the members' own records, and the series may have further members that aren't given here. A pair of members is compared in the methods that have both. The methods disagree on it if two put it in opposite orders, each by more than any stated margin, and it's otherwise too close to tell if one is within that margin. Signs are counted likewise. A percentage is null where the mean size is within the margin. Agreement between methods doesn't show that they're right.", "quantities": [{"quantity": "the largest rise on the whole way from the reactants to the products, any desorption included, in eV", "methods_and_checks": [{"for": ["0"], "about": "Plane-wave PAW DFT on slabs in the DFT code, with no zero-point terms. A learned potential proposed the structures, r²SCAN+rVV10 converged them, and any other method is a single point on those. This sort of step missed our check against measurements. Against 10 barriers from the gas to the dissociation of H₂, CH₄ and NH₃ on elemental metals, derived from experiments, r²SCAN+rVV10 was off by 0.34 eV on average (55% of their mean size), and too low in 9. Of 24 differences over 0.3 eV between those cases, r²SCAN+rVV10 had the right sign in 24, and was off by 0.26 eV (35%) on average. Most of the references are for a rigid face, where ours relaxes. That of H₂ on Ru is on the way in from the gas, where ours is a later saddle. No precursor was checked. RPBE has no dispersion term, so can put a state that dispersion binds, as it does a large adsorbed molecule, far too high. The methods' agreement is therefore also counted without it."}, {"for": ["1"], "about": "Plane-wave PAW DFT on slabs in the DFT code, with no zero-point terms. A learned potential proposed the structures, r²SCAN+rVV10 converged them, and any other method is a single point on those. This sort of step hasn't been checked against measurements. Where 17 of our saddles' energies from the gas were set against experiments, mostly for small molecules on silicon and metals, r²SCAN+rVV10 was off by 0.38 eV on average (70% of their mean size), and too low in 16. On the same structures the error was 0.30 eV (55%) in rev-vdW-DF2, 0.28 eV (51%) in RPBE. RPBE has no dispersion term, so can put a state that dispersion binds, as it does a large adsorbed molecule, far too high. The methods' agreement is therefore also counted without it."}], "members": [{"member": "0", "note": "No saddle was found. Its own record lists a doubt.", "r²SCAN+rVV10": 0.0}, {"member": "1", "r²SCAN+rVV10": 0.06, "rev-vdW-DF2": 0.07, "RPBE": 0.06}]}, {"quantity": "the reaction energy, in eV", "methods_and_checks": [{"for": ["0"], "about": "Plane-wave PAW DFT on slabs in the DFT code, with no zero-point terms. A learned potential proposed the structures, r²SCAN+rVV10 converged them, and any other method is a single point on those. This sort of step missed our check against measurements. Against 10 barriers from the gas to the dissociation of H₂, CH₄ and NH₃ on elemental metals, derived from experiments, r²SCAN+rVV10 was off by 0.34 eV on average (55% of their mean size), and too low in 9. Of 24 differences over 0.3 eV between those cases, r²SCAN+rVV10 had the right sign in 24, and was off by 0.26 eV (35%) on average. Most of the references are for a rigid face, where ours relaxes. That of H₂ on Ru is on the way in from the gas, where ours is a later saddle. No precursor was checked. RPBE has no dispersion term, so can put a state that dispersion binds, as it does a large adsorbed molecule, far too high. The methods' agreement is therefore also counted without it."}, {"for": ["1"], "about": "Plane-wave PAW DFT on slabs in the DFT code, with no zero-point terms. A learned potential proposed the structures, r²SCAN+rVV10 converged them, and any other method is a single point on those. This sort of step hasn't been checked against measurements. Where 17 of our saddles' energies from the gas were set against experiments, mostly for small molecules on silicon and metals, r²SCAN+rVV10 was off by 0.38 eV on average (70% of their mean size), and too low in 16. On the same structures the error was 0.30 eV (55%) in rev-vdW-DF2, 0.28 eV (51%) in RPBE. RPBE has no dispersion term, so can put a state that dispersion binds, as it does a large adsorbed molecule, far too high. The methods' agreement is therefore also counted without it."}], "members": [{"member": "0", "note": "Its own record lists a doubt.", "r²SCAN+rVV10": -3.33, "rev-vdW-DF2": -2.79, "RPBE": -2.26}, {"member": "1", "r²SCAN+rVV10": -1.08, "rev-vdW-DF2": -0.9, "RPBE": -0.87}], "agreement": {"margin": 0.03, "all methods but RPBE": {"on_each_member's_sign": {"agree": 2, "disagree": 0}, "on_each_pair's_order": {"agree": 1, "disagree": 0}}, "all methods": {"on_each_member's_sign": {"agree": 2, "disagree": 0}, "on_each_pair's_order": {"agree": 1, "disagree": 0}}, "rev-vdW-DF2 against r²SCAN+rVV10": {"on_each_member's_sign": {"agree": 2, "disagree": 0}, "on_each_pair's_order": {"agree": 1, "disagree": 0}, "mean_difference": 0.36, "mean_absolute_difference_as_percent_of_the_mean_size": 16.3, "mean_absolute_difference_in_changes_between_members_as_percent_of_their_mean_size": 16.0}, "RPBE against r²SCAN+rVV10": {"on_each_member's_sign": {"agree": 2, "disagree": 0}, "on_each_pair's_order": {"agree": 1, "disagree": 0}, "mean_difference": 0.64, "mean_absolute_difference_as_percent_of_the_mean_size": 29.0, "mean_absolute_difference_in_changes_between_members_as_percent_of_their_mean_size": 38.2}}}]}